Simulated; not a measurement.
{"formula": "EuMn2O5", "space_group": "Pbam", "property": "magnetic ordering temperature, exchange couplings and magnons", "method": {"name": "r²SCAN+U (U = 5.4 eV on Eu and 1.7 eV on Mn) linear response, with a classical Monte Carlo", "program": "The DFT code and UppASD 6.0.2", "known_error": "Our tests had too few crystals with such spins to give its error."}, "notes": ["These values belong to the calculated collinear order, which may well not be the real one, and another order would have others.", "The spins are turned slightly, with all the electrons free to relax, and the energy is mapped on E = −Σ J e·e over pairs of unit vectors, so a positive J favours parallel spins.", "The response is on a k-mesh of 54 points, with 332 empty bands and a smearing of 0.05 eV.", "The Curie–Weiss temperature is much rougher than an ordering temperature, and can have the wrong sign where couplings compete.", "An element's sites are numbered as they come in the structure.", "The remaining notes are on the crystal's structure and ground state.", "r²SCAN can make the volume of a compound of divalent Eu 5% too small. It also binds trivalent Eu too weakly, by about 0.6 eV for each Eu atom beyond its usual error, in our test against measurement.", "r²SCAN+U can choose the wrong magnetic order, or give one to a crystal that really has none."], "caution": "Some of these results are doubtful; see the notes after them.", "values": {"curie_temperature_K": null}, "structure": {"cell": {"a": 7.41, "b": 8.551, "c": 5.735}, "sites": [["Eu", "4g", 0.141, 0.3301, 0], ["Mn", "4e", 0, 0, 0.2559], ["Mn", "4h", 0.0906, 0.65, 0.5], ["O", "4f", 0, 0.5, 0.2774], ["O", "4g", 0.1582, 0.0541, 0], ["O", "4h", 0.1512, 0.0671, 0.5], ["O", "8i", 0.1036, 0.7946, 0.2485]], "relaxed_in": "r²SCAN+U (U = 1.7 eV on Mn)", "starting_structure": "a measured one from the Crystallography Open Database"}, "ground_state": {"method": "r²SCAN+U", "program": "dft", "energy_above_hull_meV_per_atom": 0, "magnetic_order": "ferromagnetic", "kind_of_order_is_decided_in_this_method": false}, "notes_on_the_results": {"notes": ["None of the figures below is given as a value, since its Eu has the moment of the trivalent ion, whose real orbital moment cancels its spin, so that the real crystal may lack the model's spins on Eu.", "In this calculation it is an insulator. Its spins are Eu 6.01, Mn1 3.09 and Mn2 3.88 μB, with what they induce around them.", "The chief couplings in meV, each with the first atom's number of such neighbours: Mn1–Mn1 +9.0 (1 at 2.80 Å), +7.5 (1 at 2.93 Å); Mn2–Mn2 −9.1 (1 at 2.89 Å); Eu–Mn2 −0.25 (2 at 3.35 Å), +2.2 (2 at 3.98 Å); Eu–Mn1 +1.7 (2 at 3.35 Å), +0.36 (2 at 3.37 Å); Mn1–Mn2 +6.9 (2 at 3.37 Å), +3.3 (2 at 3.58 Å). They are chosen by strength, number and nearness, and the strongest left out is Mn2–Mn2 +2.7 (1 at 6.59 Å).", "All of one atom's couplings add up to: Eu +11.3, Mn1 +38.3, Mn2 +20.2 meV. The model fades them out between 7 and 14 Å, and each sum is of the faded ones, though the chief couplings are given whole.", "Cooled in UppASD, the model ends in a spiral with a period of about 37 Å, 0.12 meV per spin below this order. That gain is 1.0% of the cooled state's energy. In that state the Mn2–Mn2 pairs at 2.89 Å that are parallel in this order have a mean cosine of +0.33, and the Mn1–Mn2 pairs at 3.37 Å that are parallel in this order have a mean cosine of +0.82.", "In a classical Monte Carlo (UppASD) the cooled state orders at 45 K, against 108 K in mean field. That state isn't the collinear order that was calculated. The Curie–Weiss temperature is +64 K for these classical spins.", "The remaining notes are on the crystal's structure and ground state.", "Its Eu has a moment of about 6 μB, which marks it as trivalent, or nearly so. The real trivalent ion has no moment in its ground state, since its orbital moment, which is left out here, cancels its spin. r²SCAN+U also puts its one empty majority-spin 4f level at or just above the Fermi level, which closes any real gap or makes it far too narrow.", "The magnetic order is undecided, since the lowest states are too close to rank with confidence.", "The gap depends on the order: in r²SCAN+U and on the same k-points, another state, with opposed spins and no net moment, has a gap of 0.27 eV.", "The ground state's Fermi level lies about 0.2 eV below a gap of about 1.2 eV, with 4 holes between them for every 32 atoms. r²SCAN puts europium's filled 4f states too high, which often closes a gap, and then makes its magnetic order unreliable. In that functional the crystal's electrons nearly fill whole bands, so the real one may well be a semiconductor."]}, "run_times": {"this_property": ["r²SCAN+U single point (32 atoms, 48 k-points, spin-polarised, light settings): 24 s on 16 vCPUs (AMD EPYC).", "r²SCAN+U single point with exchange couplings (32 atoms, 54 k-points, spin-polarised): 28 min on 16 vCPUs (AMD EPYC).", "UppASD, classical Heisenberg Monte Carlo temperature scan with the model's ground state (12 spins and 2,230 couplings per cell, supercells of some thousands of spins): 28 s on 16 vCPUs (AMD EPYC).", "Together these used 7.8 vCPU-hours."]}}